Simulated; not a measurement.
{"series": "A free film of a compound in the phase cubic P-43m (the rhombohedral R3m phase before any strain) with (111) faces, 5 layers of cations thick, at -6% biaxial strain, bare", "what_changes": "the compound", "about": "These values are gathered from the members' own records, and the series may have further members that aren't given here. A pair of members is compared in the methods that have both. The methods disagree on it if two put it in opposite orders, each by more than any stated margin, and it's otherwise too close to tell if one is within that margin. Signs are counted likewise. A percentage is null where the mean size is within the margin. Agreement between methods doesn't show that they're right.", "quantities": [{"quantity": "the film's energy over the compound's usual crystal, in meV per cation", "methods_and_checks": ["Single points, in VASP unless another code is named, on r²SCAN+rVV10 structures that the learned potential PET-MAD searched, at 0 K with static nuclei. One-shot HSE06 is HSE06's energy and levels on r²SCAN+rVV10's orbitals, without self-consistency. r²SCAN+rVV10's bare surface energies, as means over Wulff shapes, against 17 measured on oxides, nearly all by calorimetry on powders: 28% off on average (our mark is 25%), and 7 are too large in size; the changes between them are 79% off (mark 50%), and 37 of 49 go the right way. This missed our marks. The measurements disagree too: monoclinic ZrO2 has 3.45 J/m² by its heat of solution (Radha et al., 2009), and 1.93 by that of adsorbing water (Drazin and Castro, 2015). r²SCAN+rVV10's shifts of the outer atoms, against 18 from diffraction on TiO2, Al2O3, MgO and ZnO: 64% off on average (our mark is 40%), and 12 are too large in size; 16 of 18 have the right sign. This missed our marks. A search with twice the effort, from another seed, found a lower form, by over 0.02 J/m², in 0 of 40 bare films that keep their phase. The largest gain was 0.00 J/m², or 0% of their mean surface energy. The records give the forms so found, but a film with no such start may have missed as much."], "members": [{"member": "HfO2", "note": "It keeps its phase only while its symmetry is held. Its faces have over 11 μC/cm² of uncancelled charge.", "r²SCAN+rVV10": 562.5, "r²SCAN": 530.1, "PBEsol": 481.2, "LDA": 486.8, "one-shot HSE06": 497.2}, {"member": "ZrO2", "note": "It keeps its phase only while its symmetry is held. Its faces have over 11 μC/cm² of uncancelled charge.", "r²SCAN+rVV10": 498.5, "r²SCAN": 468.7, "PBEsol": 416.1, "LDA": 415.1, "one-shot HSE06": 437.6}], "agreement": {"margin": 3.0, "all methods": {"on_each_member's_sign": {"agree": 2, "disagree": 0}, "on_each_pair's_order": {"agree": 1, "disagree": 0}}, "r²SCAN against r²SCAN+rVV10": {"on_each_member's_sign": {"agree": 2, "disagree": 0}, "on_each_pair's_order": {"agree": 1, "disagree": 0}, "mean_difference": -31.1, "mean_absolute_difference_as_percent_of_the_mean_size": 5.9, "mean_absolute_difference_in_changes_between_members_as_percent_of_their_mean_size": 4.1}, "PBEsol against r²SCAN+rVV10": {"on_each_member's_sign": {"agree": 2, "disagree": 0}, "on_each_pair's_order": {"agree": 1, "disagree": 0}, "mean_difference": -81.8, "mean_absolute_difference_as_percent_of_the_mean_size": 15.4, "mean_absolute_difference_in_changes_between_members_as_percent_of_their_mean_size": 1.7}, "LDA against r²SCAN+rVV10": {"on_each_member's_sign": {"agree": 2, "disagree": 0}, "on_each_pair's_order": {"agree": 1, "disagree": 0}, "mean_difference": -79.5, "mean_absolute_difference_as_percent_of_the_mean_size": 15.0, "mean_absolute_difference_in_changes_between_members_as_percent_of_their_mean_size": 12.0}, "one-shot HSE06 against r²SCAN+rVV10": {"on_each_member's_sign": {"agree": 2, "disagree": 0}, "on_each_pair's_order": {"agree": 1, "disagree": 0}, "mean_difference": -63.1, "mean_absolute_difference_as_percent_of_the_mean_size": 11.9, "mean_absolute_difference_in_changes_between_members_as_percent_of_their_mean_size": 6.9}}}, {"quantity": "the film's gap, in eV", "methods_and_checks": ["Single points, in VASP unless another code is named, on r²SCAN+rVV10 structures that the learned potential PET-MAD searched, at 0 K with static nuclei. One-shot HSE06 is HSE06's energy and levels on r²SCAN+rVV10's orbitals, without self-consistency. The crystals' ionisation energies in HSE06, one-shot or self-consistent, against 9 from photoemission on oxides and GaN: 7% off on average (our mark is 10%), and 3 are too large in size; the changes between them are 71% off (mark 50%), and 24 of 27 go the right way. This missed our marks. A search with twice the effort, from another seed, found a lower form, by over 0.02 J/m², in 0 of 40 bare films that keep their phase. The largest gain was 0.00 J/m², or 0% of their mean surface energy. The records give the forms so found, but a film with no such start may have missed as much. One-shot gaps are wider than self-consistent ones by 10% in TiO2, 32% in CeO2, and within 5% of them in our other compounds that had both."], "members": [{"member": "HfO2", "note": "It keeps its phase only while its symmetry is held. Its faces have over 11 μC/cm² of uncancelled charge.", "r²SCAN+rVV10": 4.45, "one-shot HSE06": 5.67}, {"member": "ZrO2", "note": "It keeps its phase only while its symmetry is held. Its faces have over 11 μC/cm² of uncancelled charge.", "r²SCAN+rVV10": 4.2, "one-shot HSE06": 5.43}], "agreement": {"margin": 0.05, "one-shot HSE06 against r²SCAN+rVV10": {"on_each_member's_sign": {"agree": 2, "disagree": 0}, "on_each_pair's_order": {"agree": 1, "disagree": 0}, "mean_difference": 1.22, "mean_absolute_difference_as_percent_of_the_mean_size": 28.3, "mean_absolute_difference_in_changes_between_members_as_percent_of_their_mean_size": 4.0}}}, {"quantity": "the vacuum's level beside the polarisation's negative face, over that beside its positive one, in eV", "methods_and_checks": ["Single points, in VASP unless another code is named, on r²SCAN+rVV10 structures that the learned potential PET-MAD searched, at 0 K with static nuclei. One-shot HSE06 is HSE06's energy and levels on r²SCAN+rVV10's orbitals, without self-consistency. It hasn't been checked against measurements. A search with twice the effort, from another seed, found a lower form, by over 0.02 J/m², in 0 of 40 bare films that keep their phase. The largest gain was 0.00 J/m², or 0% of their mean surface energy. The records give the forms so found, but a film with no such start may have missed as much."], "members": [{"member": "HfO2", "note": "It keeps its phase only while its symmetry is held. Its faces have over 11 μC/cm² of uncancelled charge.", "r²SCAN+rVV10": 0.32, "r²SCAN": 0.32, "PBEsol": 0.31, "LDA": 0.3}, {"member": "ZrO2", "note": "It keeps its phase only while its symmetry is held. Its faces have over 11 μC/cm² of uncancelled charge.", "r²SCAN+rVV10": 0.18, "r²SCAN": 0.19, "PBEsol": 0.17, "LDA": 0.16}], "agreement": {"margin": 0.05, "all methods": {"on_each_member's_sign": {"agree": 2, "disagree": 0}, "on_each_pair's_order": {"agree": 1, "disagree": 0}}, "r²SCAN against r²SCAN+rVV10": {"on_each_member's_sign": {"agree": 2, "disagree": 0}, "on_each_pair's_order": {"agree": 1, "disagree": 0}, "mean_difference": 0.005, "mean_absolute_difference_as_percent_of_the_mean_size": 2.0, "mean_absolute_difference_in_changes_between_members_as_percent_of_their_mean_size": 7.1}, "PBEsol against r²SCAN+rVV10": {"on_each_member's_sign": {"agree": 2, "disagree": 0}, "on_each_pair's_order": {"agree": 1, "disagree": 0}, "mean_difference": -0.01, "mean_absolute_difference_as_percent_of_the_mean_size": 4.0, "mean_absolute_difference_in_changes_between_members_as_percent_of_their_mean_size": 0.0}, "LDA against r²SCAN+rVV10": {"on_each_member's_sign": {"agree": 2, "disagree": 0}, "on_each_pair's_order": {"agree": 1, "disagree": 0}, "mean_difference": -0.02, "mean_absolute_difference_as_percent_of_the_mean_size": 8.0, "mean_absolute_difference_in_changes_between_members_as_percent_of_their_mean_size": 0.0}}}]}